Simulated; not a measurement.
{"formula": "Lu2Ti2O7", "space_group": "Fd-3m", "property": "barrier to an ion's migration", "of": {"ion": "Lu", "charge": 3, "mechanism": "vacancy", "path": "the easiest"}, "method": {"name": "r²SCAN in a supercell, on paths from nudged elastic bands in the learned potential PET-MAD", "program": "The DFT code, with UPET 0.3.1 and ASE 3.30 for the paths"}, "notes": ["The barrier is the least energy, above the lowest form of one isolated vacancy, at which the hops that were found join into an endless path. The energy to make the vacancy, its binding to other defects, and zero-point motion are left out.", "The potential's own figures and the size corrections come from structures that the learned potential PET-MAD relaxed and DFT didn't. The potential was trained on r²SCAN, and has no notion of charge.", "Each energy has its own size correction, for the strain between the defect and its periodic copies, which the potential finds in a cell of 176 atoms. By a sum over point charges, the charge's interaction with its copies makes the barrier too high by about 1.0 eV divided by the static permittivity, which wasn't calculated.", "The search follows a limited number of forms and hops, and can miss a lower path.", "Fixed settings of the search for hops, unless a run says otherwise: BFGS relaxes the defect's forms to 0.015 eV/Å or for 150 steps, whichever comes first. Each hop is first relaxed halfway along, in up to 5 of the roomiest ways past the atoms in between. Only hops that may bear on a barrier, and a few more, get a band, by one of those ways. Another way gets one only if its middle lies below that band's top, so a lower way can be missed. A band starts with 5 to 9 images between its ends, and has springs of 1 eV/Å² and the improved tangent. FIRE moves it to 0.3 eV/Å or for 25 steps, and then, with its top image climbing and looser limits for the others, to 0.04 eV/Å or for 80 steps. A band that passes a resting place is split there. A top image that hasn't settled is then moved on its own, by BFGS. A hop is given up if its ends relax to other places, if over 0.12 eV/Å is left on its top image, or if an atom jumps over 2.2 Å between images. In a larger cell BFGS relaxes each form and saddle to 0.01 eV/Å or for 110 steps, with a saddle kept from moving along its band. Any band still running 120 minutes into the search is stopped, and so is any relaxation at 180 minutes.", "Fixed settings of DFT's correction of a hop: it takes up to 10 quasi-Newton steps, which start from the potential's force constants and move no atom over 0.2 Å. They end once the next is predicted to change the energy by under 0.02 eV, or 0.06 after the last that is allowed, and that change is added. A saddle whose first forces reach 0.15 eV/Å (rms) is also tested by a step off it, if any step is left.", "The remaining notes are on the crystal's structure and ground state.", "A real form can lie above another if it is made at high pressure or temperature. DFT can also misrank two forms, as r²SCAN puts rutile above anatase, and hcp Co above bcc.", "In a wide-gap oxide of Ti, V, Nb, Ta, Mo or W, the gap in r²SCAN is typically 0 to 15% below the measured edge of absorption, by our tests."], "values": {"barrier_eV": 1.97, "path_crosses_the_crystal": "in all three directions", "hops_calculated_in_DFT": [{"between": "two Lu sites", "length_Å": 3.54, "direction": "along ⟨110⟩", "saddle_above_the_lowest_form_eV": 1.97}], "neighbours_of_the_moving_ion": {"at_the_limiting_saddle": "5 O at 2.04 to 2.24 Å and 3 Ti at 2.83 to 3.20 Å", "nearest_other_atom_there": "O at 3.05 Å", "nearest_O_there_had_they_not_moved": "1.60 to 2.90 Å", "nearest_O_when_it_is_on_its_lattice_site": "8 at 2.16 to 2.44 Å"}, "size_correction_in_the_barrier_eV": 0.12, "by_the_learned_potential_alone": {"barrier_eV": 1.93, "energies_along_the_limiting_hop_without_size_correction_eV": [0.0, 0.14, 0.57, 1.68, 1.81, 1.76, 0.99, 0.14, 0.0], "limiting_hop_bows_by_Å": 0.9}}, "structure": {"origin_choice": 2, "cell": {"a": 9.999}, "sites": [["Lu", "16c", 0, 0, 0], ["Ti", "16d", 0.5, 0.5, 0.5], ["O", "8a", 0.125, 0.125, 0.125], ["O", "48f", 0.4179, 0.125, 0.125]], "relaxed_in": "r²SCAN", "starting_structure": "a calculated one from the Materials Project"}, "ground_state": {"method": "r²SCAN", "program": "dft", "energy_above_hull_meV_per_atom": 19, "magnetic_order": "none"}, "notes_on_the_results": {"notes": ["The supercell has 88 atoms and repeats every 10.0 Å, with the crystal's lattice held. The vacancy is made by removing Lu³⁺, against a uniform background charge, so no polaron goes with it. A real vacancy may take a lower charge than that.", "On the potential's vacancy and saddle, r²SCAN found forces of 0.11 eV/Å (rms). Relaxing them in r²SCAN moved atoms by up to 0.11 Å. That took 1 step for the vacancy and 1 step for the saddle.", "In the supercell the potential has 1.81 eV for the saddle that limits its own easiest path, and on the same structures, with no atom moved, a second potential, PET-OMat, has 1.64 eV.", "The remaining notes are on the crystal's structure and ground state.", "The crystal lies 19 meV per atom above another structure of this formula, one built by analogy with a form of Tb₂Ti₂O₇, in space group P2_1."]}, "run_times": {"this_property": ["The learned potential PET-MAD, relaxations and nudged elastic bands for a vacancy's hops, then single points of the smaller cell in PET-OMat (87 atoms, at least 1 path, minima and saddles relaxed again with 175 atoms): 4.0 min on 16 vCPUs (AMD EPYC).", "The learned potential PET-MAD, finite-difference Hessian to precondition DFT's steps, 2 runs (87 atoms): 82 to 83 s each on 4 vCPUs (Intel Xeon).", "r²SCAN single point, 4 runs (87 atoms, 1 k-point, charged cell): 36 to 42 s each on 4 vCPUs (AMD EPYC), summing to 2.6 min.", "Together these used 85 vCPU-minutes."]}}